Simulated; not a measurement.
{"formula": "Zn2TeSe", "space_group": "Cm", "property": "Seebeck coefficient against doping and temperature", "of": {"carriers": "holes"}, "method": {"name": "Boltzmann equation at a constant relaxation time, on HSE06's bands with spin–orbit coupling, as our own script fitted them to its levels and r²SCAN's", "program": "The DFT code and BoltzTraP2 26.3.1"}, "notes": ["BoltzTraP2 interpolated the bands from 257 k-points that symmetry leaves distinct, and misses further points near the edges by about 1 meV.", "Each mass is that of one parabolic band with as many holes and the same conductivity or Seebeck coefficient.", "The values without an axis are for grains of all orientations side by side. In so low a symmetry the axes are the conductivity's principal ones, which are found anew at each doping and temperature.", "While one sign of carrier conducts, the coefficient depends on how the relaxation time changes with energy, and not on its length. The second set of values has scattering in proportion to the density of states, which in doped crystals missed measurements by more, nearly always falling short, and sometimes had the wrong sign.", "Doping only moves the Fermi level in the static crystal's bands, which is crude at 10²¹ per cm³. Phonon drag and polarons are left out, and whether the crystal can be so doped or so heated isn't calculated.", "The remaining notes are on the crystal's structure and ground state.", "The gap in r²SCAN+rVV10 is typically 20 to 30% too narrow, by our tests.", "With spin–orbit coupling a gap in r²SCAN+rVV10 is usually too narrow, so it needn't be nearer the real one than the gap without."], "caution": "Some of these results are doubtful; see the notes after them.", "values": {"net_doping_per_cm3": [1e+18, 1e+19, 1e+20, 1e+21], "seebeck_coefficient_microvolt_per_K": {"300 K": [398, 215, 95, 38], "600 K": [533, 340, 177, 68], "900 K": [615, 419, 237, 95]}, "seebeck_coefficient_with_scattering_by_density_of_states_microvolt_per_K": {"300 K": [308, 132, 31, 11], "600 K": [428, 236, 84, 25], "900 K": [504, 309, 136, 40]}, "seebeck_coefficient_by_axis_microvolt_per_K": {"best conducting": {"300 K": [394, 209, 83, 42], "600 K": [520, 327, 166, 73], "900 K": [605, 409, 230, 98]}, "second": {"300 K": [412, 231, 108, 26], "600 K": [549, 355, 184, 49], "900 K": [616, 420, 232, 76]}, "third": {"300 K": [401, 224, 124, 39], "600 K": [568, 376, 211, 77], "900 K": [652, 455, 269, 108]}}, "conductivity_over_relaxation_time_1e18_per_ohm_m_s": {"300 K": [0.069, 0.65, 4.9, 36], "600 K": [0.053, 0.52, 4.6, 35], "900 K": [0.045, 0.45, 4.2, 33]}, "conductivity_over_relaxation_time_by_axis_1e18_per_ohm_m_s": {"best conducting": {"300 K": [0.14, 1.3, 9.2, 61], "600 K": [0.1, 0.99, 8.2, 59], "900 K": [0.081, 0.8, 7.3, 56]}, "second": {"300 K": [0.043, 0.41, 3.7, 27], "600 K": [0.037, 0.37, 3.5, 25], "900 K": [0.033, 0.33, 3.2, 22]}, "third": {"300 K": [0.023, 0.21, 1.9, 21], "600 K": [0.02, 0.2, 2.0, 21], "900 K": [0.02, 0.2, 2.1, 20]}}, "fermi_level_below_the_valence_band_top_eV": {"300 K": [-0.05, 0.02, 0.12, 0.36], "600 K": [-0.18, -0.05, 0.09, 0.35], "900 K": [-0.33, -0.15, 0.04, 0.34]}, "conductivity_mass_in_electron_masses": {"300 K": [0.41, 0.43, 0.57, 0.78], "600 K": [0.53, 0.54, 0.61, 0.81], "900 K": [0.63, 0.63, 0.67, 0.86]}, "seebeck_mass_in_electron_masses": {"300 K": [0.48, 0.51, 0.73, 1.3], "600 K": [0.68, 0.7, 0.85, 1.2], "900 K": [0.85, 0.86, 0.94, 1.1]}, "highest_power_factor_over_relaxation_time_1e10_W_per_m_K2_s": {"300 K": 5.7, "600 K": 19, "900 K": 33}, "doping_at_that_power_factor_per_cm3": {"300 K": 5e+20, "600 K": 5e+20, "900 K": 5e+20}, "seebeck_coefficient_at_that_power_factor_microvolt_per_K": {"300 K": 52, "600 K": 100, "900 K": 132}, "with_a_coefficient_of_at_least_100_microvolt_per_K": {"highest_power_factor_over_relaxation_time_1e10_W_per_m_K2_s": {"300 K": 4.2}, "doping_at_that_power_factor_per_cm3": {"300 K": 8e+19}, "seebeck_coefficient_at_that_power_factor_microvolt_per_K": {"300 K": 101}}, "gap_of_these_bands_eV": 1.94}, "structure": {"cell": {"a": 13.736, "b": 4.154, "c": 7.17, "beta": 100.22}, "sites": [["Zn", "2a", 0, 0, 0], ["Zn", "2a", 0.2363, 0, 0.7482], ["Zn", "2a", 0.4827, 0, 0.4668], ["Zn", "2a", 0.7463, 0, 0.2215], ["Te", "2a", 0.4301, 0, 0.8009], ["Te", "2a", 0.6761, 0, 0.54], ["Se", "2a", 0.1819, 0, 0.0543], ["Se", "2a", 0.9276, 0, 0.2906]], "relaxed_in": "r²SCAN+rVV10", "starting_structure": "a calculated one from the Alexandria database"}, "ground_state": {"method": "r²SCAN+rVV10", "program": "dft", "energy_above_hull_meV_per_atom": 18, "magnetic_order": "none"}, "notes_on_the_results": {"notes": ["The bands are r²SCAN's, corrected by a fit to HSE06's own levels at 44 k-points. Near the edges the fit misses a point that is left out of it by about 1 meV, on average.", "The bands have a gap of 1.94 eV, against a gap of 1.46 eV in r²SCAN with spin–orbit coupling.", "Within 0.3 eV of their top, the valence bands have maxima at Γ (one valley) and at Γ (one valley, 0.15 eV lower).", "The highest power factor is sought among the dopings of 10¹⁷ to 10²¹ per cm³ that give the coefficient the carriers' own sign, and leave the Fermi level within 0.5 eV of the gap. At 300 K its coefficient is under 100 μV/K in size, so the carriers' own conduction of heat would leave a poor thermoelectric."], "on_the_method": {"known_error": "In our only tests with gaps over 1 eV in r²SCAN, on three oxides and TiCoSb, whose gaps reach 2.2 eV, it fell short of all 14 measured coefficients, typically by a third."}}, "run_times": {"this_property": ["r²SCAN single point, 2 runs (8 atoms): 9 s (60 k-points) and 20 s (192 k-points) on 4 vCPUs (AMD EPYC).", "r²SCAN single point with band energies, 3 runs (8 atoms, 60 k-points): from 11 s (bands at 15 k-points) to 27 s (bands at 108 k-points) on 4 vCPUs (AMD EPYC), summing to 49 s.", "r²SCAN+SOC single point with band energies, 5 runs (8 atoms, 60 k-points): from 13 s (bands at 7 k-points) to 45 s (bands at 110 k-points) on 16 vCPUs (AMD EPYC), summing to 2.5 min.", "Gaussian-process model of a hybrid's correction to the bands, 3 runs: 1 to 2 s each on 4 vCPUs (Intel Xeon), summing to 4 s.", "HSE06+SOC single point with band energies, 2 runs (8 atoms, 16 k-points, light settings): 2.2 min (bands at 16 k-points) and 5.2 min (bands at 21 k-points) on 16 vCPUs (AMD EPYC).", "BoltzTraP2, band interpolation and Boltzmann transport (8 atoms, 12 bands, 257 irreducible k-points): 18 s on 4 vCPUs (Intel Xeon).", "BoltzTraP2, band interpolation and search for valleys (8 atoms, 12 bands, 257 irreducible k-points): 14 s on 4 vCPUs (Intel Xeon).", "Together these used 2.8 vCPU-hours."]}}